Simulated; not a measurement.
{"formula": "Tl2PbPu3O12", "space_group": "P-1", "property": "relaxed structure and formation energy", "method": {"name": "r²SCAN+U (U = 1 eV on Pu)", "program": "dft", "known_error": "On 18 oxides and halides of Np and Pu in our tests, each left out of the fit of its elements' energies, it missed measured formation enthalpies by 0.04 eV per atom on average, but, partly against estimated enthalpies, it put some halides 0.05 to 0.27 too low."}, "notes": ["A learned potential took the relaxation's first steps, and DFT finished it. No distortion of lower symmetry was looked for, except any that an order of spins or orbitals brings, so the crystal may be unstable against one.", "The values with spin–orbit coupling rest on a further run, with no atom moved and the spins started along c. All the others leave it out. Without spin–orbit coupling, the formation energy of a compound of Pb or Bi is probably too low.", "The hull is built from a list of measured and predicted phases of these elements, in the same method. Most of those were relaxed by a learned potential and then loosely by DFT, which in a few left the potential's cell as it was.", "The energies of the metals with a U, and of O₂, F₂ and Cl₂, each have a shift that is fitted to measured formation enthalpies.", "The density takes Pu's mass number as 244.", "A label such as Pu1 counts that element's sites, in the structure's order.", "The formation energy is relative to hcp Tl, fcc Pb, Pu's fitted energy and O₂'s fitted energy.", "Our list of phases has no other structure of this formula, so none was compared.", "The moments on plutonium are the spins alone, without the orbital moment, which opposes the spin and is usually as large or larger. The real moments on plutonium, and their order, may be quite different, or they may vanish.", "Plutonium has no stable isotope, so this crystal is radioactive.", "The formation energy isn't corrected for spin–orbit coupling.", "In our tests on NpO₂ and PuO₂, the gap in r²SCAN+U was 0.9 to 1.4 eV too narrow (against the measured gaps in McCleskey et al., J. Appl. Phys. 113, 013515, 2013).", "With spin–orbit coupling a gap in r²SCAN+U is usually too narrow, so it needn't be nearer the real one than the gap without.", "r²SCAN+U can choose the wrong magnetic order, or give one to a crystal that really has none.", "With a U, an order of the f orbitals can distort a crystal far more than it really does."], "caution": "Some of these results are doubtful; see the notes after them.", "structure": {"cell": {"a": 7.097, "b": 7.105, "c": 7.251, "alpha": 67.91, "beta": 68.11, "gamma": 69.01}, "sites": [["Tl", "2i", 0.4075, 0.4007, 0.3735], ["Pb", "1a", 0, 0, 0], ["Pu", "1b", 0, 0, 0.5], ["Pu", "1c", 0, 0.5, 0], ["Pu", "1d", 0.5, 0, 0], ["O", "2i", 0.1126, 0.7345, 0.761], ["O", "2i", 0.1354, 0.5342, 0.1495], ["O", "2i", 0.1499, 0.1329, 0.5362], ["O", "2i", 0.2605, 0.889, 0.2501], ["O", "2i", 0.2621, 0.2558, 0.8922], ["O", "2i", 0.4592, 0.858, 0.8609]], "relaxed_in": "r²SCAN+U (U = 1 eV on Pu)", "before_relaxation": {"source": "a calculated one from the Alexandria database", "space_group": "R-3m", "cell": {"a": 8.085, "c": 16.729}, "sites": [["Tl", "6c", 0, 0, 0.3878], ["Pb", "3a", 0, 0, 0], ["Pu", "9d", 0.5, 0, 0.5], ["O", "18h", 0.1225, 0.8775, 0.145], ["O", "18h", 0.1432, 0.8568, 0.7236]]}}, "values": {"formation_energy_eV_per_atom": -2.011, "energy_above_hull_meV_per_atom": 215, "band_gap_eV": 1.4, "gap_is_direct": false, "least_direct_gap_eV": 1.45, "density_g_per_cm3": 8.41, "volume_Å3_per_atom": 16.89, "magnetic_order": "ferrimagnetic", "kind_of_order_is_decided_in_this_method": false, "net_moment_μB_per_formula_unit": 2.0, "band_gap_with_spin_orbit_eV": 0.98, "dimensions_of_bonding": 3, "is_polar": false, "nearest_neighbours_Å": {"Pu–O": 1.79, "Tl–O": 2.66, "Pb–O": 2.75}, "neighbours": {"Tl": "5 O at 2.66 to 3.11 Å [1 more O at 3.35 Å]", "Pb": "12 O at 2.75 to 3.00 Å [distorted PbO₁₂ icosahedron]", "Pu1": "6 O (2 at 1.79, 2 at 2.20 and 2 at 2.27 Å, the nearest two 180° apart) [PuO₆ octahedron, uneven bonds, angles 84 to 96°]", "Pu2 and Pu3": "6 O (2 at 1.82 and 4 at 2.04 to 2.17 Å, the nearest two 180° apart) [PuO₆ octahedron, uneven bonds, angles 87 to 93°]", "O1 and O4": "2 Pu at 2.04 to 2.27 Å (137 to 138° apart), 1 Pb at 2.75 to 2.78 Å and 1 Tl at 3.06 to 3.11 Å", "O2, O3 and O6": "1 Pu at 1.79 to 1.82 Å, 1 Tl at 2.66 to 2.75 Å and 1 Pb at 2.93 to 3.00 Å", "O5": "2 Pu at 2.12 and 2.17 Å (140° apart) and 1 Pb at 2.76 Å"}, "shortest_distances_of_other_pairs_Å": {"Tl–Tl": 3.49, "Pb–Pu": 3.55}, "lowest_mixture_of_other_formulas": [{"formula": "PuO2", "space_group": "Fm-3m", "share_of_atoms": 0.5, "formation_energy_eV_per_atom": -3.613, "structure_is_from": "the Materials Project"}, {"formula": "Tl2O3", "space_group": "Ia-3", "share_of_atoms": 0.278, "formation_energy_eV_per_atom": -0.872, "structure_is_from": "the Materials Project"}, {"formula": "PbO2", "space_group": "P4_2/mnm", "share_of_atoms": 0.167, "formation_energy_eV_per_atom": -1.063, "structure_is_from": "the Materials Project"}, {"formula": "O2", "share_of_atoms": 0.056}], "energy_above_that_mixture_meV_per_atom": 215}, "notes_on_the_results": {"notes": ["The crystal's relaxation began in space group R-3m with 18 atoms in the primitive cell, and didn't keep that symmetry.", "Through its 5 O, Tl shares edges with 2 Pb, and corners with 1 Pb and 7 Pu. Through its 12 O, Pb shares faces with 6 Pu, edges with 4 Tl, and corners with 2 Tl. Through its 6 O, Pu1 shares faces with 2 Pb, and corners with 6 Tl and 4 Pu (Pu–O–Pu 137 to 138°). Through their 6 O, Pu2 and Pu3 each share faces with 2 Pb, and corners with 4 Tl and 4 Pu (Pu–O–Pu 137 to 140°).", "The magnetic order is undecided, since the lowest states are too close to rank with confidence.", "The gap depends on the order: in r²SCAN+U and on the same k-points, another state, with opposed spins and no net moment, has a gap that is 0.06 eV wider.", "Occupations of the f shells' natural orbitals, out of 1 for each spin, with U = 1 eV on Pu: Pu1, majority 0.99, 0.97, 0.65, 0.33, 0.32, 0.15, 0.14 and minority 0.56, 0.25, 0.24, 0.13, 0.11, 0.06, 0.00; Pu3, majority 0.99, 0.64, 0.48, 0.41, 0.27, 0.24, 0.17 and minority 0.56, 0.29, 0.28, 0.22, 0.19, 0.15, 0.00; Pu2, majority 0.99, 0.64, 0.47, 0.37, 0.26, 0.25, 0.17 and minority 0.57, 0.32, 0.27, 0.23, 0.20, 0.17, 0.00. These 5f orbitals are found without spin–orbit coupling, which would mix them, so the real states are combinations of them.", "The electrons with a U may settle in several states, and this is the lowest that a search found in this cell. The orbitals with a U have less symmetry than the starting structure, and the atoms were free to follow.", "The band gap runs from the top of the valence bands at a point near k = (0.29, 0.09, 0.15) in the minority spin to the bottom of the conduction bands at Γ in the other. At their nearest, the two edges' k-points lie 0.26 Å⁻¹ apart. The least direct gap within one spin lies at a point near k = (0.22, 0.26, 0.1). Here k is in the reciprocal axes of the conventional cell."]}, "run_times": {"relaxation_and_ground_state": ["The learned potential PET-OMat, first guess at the structure, which DFT may not use (18 atoms): 10 s on 4 vCPUs (Intel Xeon).", "r²SCAN+U single point, 6 runs (18 atoms): from 51 s (3×3×3 k-mesh, light settings) to 79 s (50 k-points, spin-polarised) on 4 vCPUs (Intel Xeon), summing to 6.6 min.", "r²SCAN+U single point, 33 runs (spin-polarised): from 17 s (18 atoms, 3×3×3 k-mesh, light settings) to 5.2 min (18 atoms, 50 k-points) on 16 vCPUs (Intel Xeon), summing to 53 min.", "r²SCAN+U search for the lowest filling of the orbitals, 3 runs (18 atoms, spin-polarised, light settings): from 77 s (12 k-points) to 6.6 min (2×2×2 k-mesh) on 4 vCPUs (Intel Xeon), summing to 11 min.", "r²SCAN+U single point, with its SCF unconverged (18 atoms, 50 k-points, spin-polarised): 9.7 min on 4 vCPUs (Intel Xeon).", "r²SCAN+U relaxation, 7 runs (spin-polarised): from 2.5 min (18 atoms, 4×4×4 k-mesh, 2 steps) to 19 min (18 atoms, 4×4×4 k-mesh, 21 steps) on 16 vCPUs (Intel Xeon), summing to 62 min.", "r²SCAN+U single point with band energies, 4 runs (18 atoms, spin-polarised): from 20 s (3×3×3 k-mesh, bands at 18 k-points) to 2.0 min (144 k-points, bands at 145 k-points) on 16 vCPUs (Intel Xeon), summing to 5.4 min.", "r²SCAN+U+SOC single point with band energies, 2 runs (18 atoms, 3×3×3 k-mesh): 4.6 min (bands at 18 k-points) and 27 min (with a search for the band edges over many further k-points) on 16 vCPUs (Intel Xeon).", "Together these used 42 vCPU-hours."]}}